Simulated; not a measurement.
{"property": "core-level binding energies and their shifts (XPS)", "surface": "bare C54-TiSi₂(001)", "species": "SF4 (sulfur tetrafluoride), after a reaction on the surface. It is split into S (bonded to the surface's Si and Ti), 3 × F (bonded to the surface's Ti) and F (bonded to the surface's Si and Ti). Within the adsorbate 4 S–F bonds opened.", "structure_from": "r²SCAN+rVV10 in our DFT code relaxed it, after a search with a learned potential. That search was for the whole adsorbate and met this product on the way, so other products may lie lower, and the barrier to it wasn't calculated. In that functional it lies at -12.44 eV from the clean slab and the free adsorbate.", "series": ["Core levels of the products of the adsorption of fluorinating gases on bare C54-TiSi₂(001), changing the gas", "Core levels of the products of the adsorption of compounds of S on bare C54-TiSi₂(001), changing the ligands", "Core levels of the products of the adsorption of the compounds MF4 on bare C54-TiSi₂(001), changing the central atom M", "Core levels of the products of the adsorption of SF4 on bare silicides and aluminides, changing the compound"], "slab": "The slab was cut from the bulk crystal, with 4 atomic layers. The lowest 2 are held at the bulk's places. Here its cell has 32 Ti, 64 Si, S and 4 F in all, on 1.57 nm², which makes 0.64 of the added species per nm². This four-layer slab takes a slight (2×1) distortion, which is calculated and not a measured one. The clean face is metastable, as a rearranged form of a slab of 96 atoms lies about 1.1 eV lower in r²SCAN+rVV10.", "definition": "A binding energy is the energy that takes one electron out of that atom's core shell, with the other electrons relaxed and the nuclei held, as in the main line of an X-ray photoelectron spectrum (XPS). It counts from the Fermi level. For a shift from a gas, the clean face's work function is added. A shift is this line less the other, so that a positive one is a higher binding energy. Its initial-state part is the change in the depth of the shell's Kohn–Sham level without a hole, and its final-state part is the rest, which is negative where the hole is better screened. Satellites, multiplets and vibrations are left out.", "method": "Plane-wave PAW DFT in VASP 6.6.1, in r²SCAN, RPBE and PBEsol, all on that one structure, with a cutoff of 450 eV, real-space projectors, Gaussian smearing of 0.15 eV, a Γ-centred 3×3 mesh, and the Coulomb kernel cut off across the vacuum. The PAW files are Ti_sv, Si_GW, S_GW and F. Each energy is the difference of two self-consistent total energies, with and without the hole (ΔSCF). The hole is spherical and has no spin, and the rest of the core is frozen. The runs have no spin. The electron goes to the Fermi level. Our own classical correction, for a charge and its mirror image with the calculated dipole, takes out the repulsion of the hole's periodic images. Charges are Bader's, from critic2, and count the hole's own. They're only a rough guide to a shift, since a hole makes its atom's basin swell, and the border between two atoms of one element moves easily. So a species' gain of Bader electrons overstates what the hole draws from the slab, most of all where its atom is bonded to the surface. A bond here is a distance within about 0.4 Å of the sum of two covalent radii.", "scale": "The calculation gives only differences, so each functional is made to match one measured line of each element, which no shift depends on: S 2p3/2 at 170.2 eV in H2S gas (as given by Jolly, 1980); F 1s at 694.31 eV in HF gas (as given by Beach, 1985); Ti 2p3/2 at 453.8 eV from the Fermi level in titanium (as given by the X-Ray Data Booklet); Si 2p3/2 at 107.1 eV in SiH4 gas (our estimate from the 107.3 eV that Ozaki et al., 2016 give for Si 2p, which we take for the doublet's centre).", "known_errors": "Our lab check was on faces of metals, clean and with atoms or small molecules. r²SCAN missed 19 measured shifts of the substrate's own top atoms by 0.07 eV on average, or 20% of their mean size (RPBE by 0.06 eV and PBEsol by 0.06 eV), and by 0.1 at most, and had the right sign in 15 of the 15 of 0.2 eV or more. It missed 34 binding energies by 0.20 eV on average, or 0.05% (RPBE by 0.26 eV and PBEsol by 0.27 eV), and by 0.7 at most. In a change of those from one species or surface to another it missed by 0.29 eV, or 23% of the changes' mean size. That met our own marks. It had no case like this one, with such a species on this sort of substrate, so these values' errors may be larger. The scale of Ti is set in a metallic crystal, and carries over to other materials less well. On such scales r²SCAN's binding energies of gases were off from measurements by -0.1 to +0.1 eV for Sn, -1.2 to -0.3 eV for Ti, -1.1 to -0.3 eV for Cr, +0.3 to +0.4 eV for Fe and +0.2 to +0.9 eV for Co (at most 0.3%), and no other element was tested. A distance between such a line and another element's has that error too, and shifts between like compounds should be surer. On the molecules by which we chose the PAW files, r²SCAN's shifts differed on average from those of all-electron PySCF, whose whole core relaxes, by 0.29 eV for S (6%; 6 molecules; 0.05 eV in the final-state part alone), 0.03 eV for F (3%; 8 molecules; 0.01 eV in the final-state part alone), 0.09 eV for Ti (3%; 3 molecules; 0.10 eV in the final-state part alone) and 0.18 eV for Si (7%; 6 molecules; 0.11 eV in the final-state part alone). In tests on Al, Cu or Ru, a line moved by 0.02 eV on average and 0.07 at most with the holes twice as far apart, at the same coverage (6 holes, in PBEsol); by 0.01 eV on average and 0.02 at most with a finer k-mesh (6 holes, in PBEsol); by 0.04 eV on average and 0.14 at most with a cutoff of 600 eV and exact projectors (6 holes, in r²SCAN). At the top of a tall species the holes' distance moved one by 0.11 eV. No thicker slab of a metal was tested. No shift of a surface species from a free molecule was checked against measurements, and such a one also has the error of the face's vacuum level. The lines are for this coverage, and include the field of the species in the other cells. In three PBEsol tests outside metals, a quarter of the coverage moved a line by 0.14 to 0.37 eV, or 14 to 27% of the species' change to the vacuum level. A line also depends on its structure: bonds 0.02 Å shorter moved one molecule's Hf 4f by 0.22 eV.", "not_calculated": "The lines of 2 further sorts of atom in or beside the species.", "substrate": {"about": "Its own lines are of a hole in a supercell of 108 atoms of the bulk crystal, at the slab's calculated lattice. The scales' crystals have lattices of their own, so even a pure metal's line can differ a little from the one that sets its scale.", "binding_energy_eV": {"Ti 2p3/2": {"r²SCAN": 453.35, "RPBE": 453.39, "PBEsol": 453.36}, "Si 2p3/2": {"r²SCAN": 98.97, "RPBE": 99.08, "PBEsol": 99.16}}, "clean_face's_work_function_eV": {"r²SCAN": 3.76, "RPBE": 3.66, "PBEsol": 3.84}, "work_function_with_the_species_in_r²SCAN_eV": 4.75}, "lines": [{"line": "S 2p3/2", "atom": "S1", "which_is": "S, bonded to 2 Si and Ti of the surface", "atoms_like_it_with_itself": 1, "bond_lengths_ang": {"surface Si": [2.23, 2.23], "surface Ti": [2.5]}, "height_over_the_clean_face's_outermost_heavy_atom_ang": 1.4, "binding_energy_eV": {"r²SCAN": 162.14, "RPBE": 162.15, "PBEsol": 162.23}, "shifts": [{"from": "free SF4's S bonded to 4 F", "eV": {"r²SCAN": -11.5, "RPBE": -11.19, "PBEsol": -10.98}, "initial-state_part_in_r²SCAN_eV": -7.03, "final-state_part_in_r²SCAN_eV": -4.47}], "in_r²SCAN": {"bader_charge_without_and_with_the_hole_e": [-1.25, -0.86], "species'_gain_of_bader_electrons_with_the_hole": 0.63, "correction_for_the_hole's_images_already_included_eV": 0.0}}, {"line": "F 1s", "atom": "F2", "which_is": "F, bonded to Si and Ti of the surface", "atoms_like_it_with_itself": 1, "bond_lengths_ang": {"surface Si": [1.75], "surface Ti": [2.29]}, "height_over_the_clean_face's_outermost_heavy_atom_ang": 1.4, "binding_energy_eV": {"r²SCAN": 685.16, "RPBE": 685.06, "PBEsol": 685.17}, "shifts": [{"from": "free SF4's F bonded to S (the mean of 4 such atoms, at 693.94 eV in r²SCAN, which lie from 692.80 to 695.08)", "eV": {"r²SCAN": -5.02, "RPBE": -4.99, "PBEsol": -4.87}, "initial-state_part_in_r²SCAN_eV": -1.75, "final-state_part_in_r²SCAN_eV": -3.27}], "in_r²SCAN": {"bader_charge_without_and_with_the_hole_e": [-0.88, -0.12], "species'_gain_of_bader_electrons_with_the_hole": 0.29, "correction_for_the_hole's_images_already_included_eV": -0.01}}, {"line": "F 1s", "atom": "F3", "which_is": "F, bonded to Ti of the surface", "atoms_like_it_with_itself": 3, "bond_lengths_ang": {"surface Ti": [1.79]}, "height_over_the_clean_face's_outermost_heavy_atom_ang": 1.9, "binding_energy_eV": {"r²SCAN": 683.7, "RPBE": 683.67, "PBEsol": 683.77}, "shifts": [{"from": "free SF4's F bonded to S (the mean of 4 such atoms, at 693.94 eV in r²SCAN, which lie from 692.80 to 695.08)", "eV": {"r²SCAN": -6.48, "RPBE": -6.37, "PBEsol": -6.27}, "initial-state_part_in_r²SCAN_eV": -3.08, "final-state_part_in_r²SCAN_eV": -3.4}], "in_r²SCAN": {"bader_charge_without_and_with_the_hole_e": [-0.67, 0.0], "species'_gain_of_bader_electrons_with_the_hole": 0.37, "correction_for_the_hole's_images_already_included_eV": -0.01}}, {"line": "Ti 2p3/2", "atom": "Ti4", "which_is": "surface Ti bonded to 8 Si, and to F of the species", "atoms_like_it_with_itself": 2, "bond_lengths_ang": {"Si": "2.63 to 2.85", "species F": [1.79]}, "height_over_the_clean_face's_outermost_heavy_atom_ang": 0.2, "binding_energy_eV": {"r²SCAN": 454.49, "RPBE": 454.46, "PBEsol": 454.42}, "shifts": [{"from": "the substrate's own line", "eV": {"r²SCAN": 1.13, "RPBE": 1.06, "PBEsol": 1.06}, "initial-state_part_in_r²SCAN_eV": 1.26, "final-state_part_in_r²SCAN_eV": -0.13}], "in_r²SCAN": {"bader_charge_without_and_with_the_hole_e": [1.5, 1.1], "correction_for_the_hole's_images_already_included_eV": 0.0}}, {"line": "Si 2p3/2", "atom": "Si5", "which_is": "surface Si bonded to 2 Si and 3 Ti, and to S of the species", "atoms_like_it_with_itself": 1, "bond_lengths_ang": {"Si": [2.4, 2.45], "Ti": [2.53, 2.61, 2.63], "species S": [2.23]}, "height_over_the_clean_face's_outermost_heavy_atom_ang": -0.1, "binding_energy_eV": {"r²SCAN": 99.65, "RPBE": 99.71, "PBEsol": 99.79}, "shifts": [{"from": "the substrate's own line", "eV": {"r²SCAN": 0.68, "RPBE": 0.63, "PBEsol": 0.64}, "initial-state_part_in_r²SCAN_eV": 0.7, "final-state_part_in_r²SCAN_eV": -0.02}], "in_r²SCAN": {"bader_charge_without_and_with_the_hole_e": [0.07, -0.74], "correction_for_the_hole's_images_already_included_eV": 0.0}}, {"line": "Ti 2p3/2", "atom": "Ti6", "which_is": "surface Ti bonded to 7 Si, and to F of the species", "atoms_like_it_with_itself": 1, "bond_lengths_ang": {"Si": "2.57 to 2.77", "species F": [2.29]}, "height_over_the_clean_face's_outermost_heavy_atom_ang": 0.0, "binding_energy_eV": {"r²SCAN": 453.87, "RPBE": 453.88, "PBEsol": 453.86}, "shifts": [{"from": "the substrate's own line", "eV": {"r²SCAN": 0.52, "RPBE": 0.49, "PBEsol": 0.5}, "initial-state_part_in_r²SCAN_eV": 0.93, "final-state_part_in_r²SCAN_eV": -0.41}], "in_r²SCAN": {"bader_charge_without_and_with_the_hole_e": [1.29, 0.89], "correction_for_the_hole's_images_already_included_eV": 0.0}}, {"line": "Ti 2p3/2", "atom": "Ti7", "which_is": "surface Ti bonded to 7 Si, and to F of the species", "atoms_like_it_with_itself": 1, "bond_lengths_ang": {"Si": "2.65 to 2.90", "species F": [1.8]}, "height_over_the_clean_face's_outermost_heavy_atom_ang": 0.1, "binding_energy_eV": {"r²SCAN": 454.5, "RPBE": 454.48, "PBEsol": 454.45}, "shifts": [{"from": "the substrate's own line", "eV": {"r²SCAN": 1.15, "RPBE": 1.08, "PBEsol": 1.09}, "initial-state_part_in_r²SCAN_eV": 1.36, "final-state_part_in_r²SCAN_eV": -0.21}], "in_r²SCAN": {"bader_charge_without_and_with_the_hole_e": [1.5, 1.09], "correction_for_the_hole's_images_already_included_eV": 0.0}}, {"line": "Ti 2p3/2", "atom": "Ti8", "which_is": "surface Ti bonded to 8 Si, and to S of the species", "atoms_like_it_with_itself": 1, "bond_lengths_ang": {"Si": "2.53 to 3.05", "species S": [2.5]}, "height_over_the_clean_face's_outermost_heavy_atom_ang": -0.1, "binding_energy_eV": {"r²SCAN": 453.79, "RPBE": 453.8, "PBEsol": 453.77}, "shifts": [{"from": "the substrate's own line", "eV": {"r²SCAN": 0.44, "RPBE": 0.41, "PBEsol": 0.41}, "initial-state_part_in_r²SCAN_eV": 0.74, "final-state_part_in_r²SCAN_eV": -0.3}], "in_r²SCAN": {"bader_charge_without_and_with_the_hole_e": [1.27, 0.87], "correction_for_the_hole's_images_already_included_eV": 0.0}}], "agreement_of_the_functionals": {"shifts_whose_sign_they_agree_on": 8, "shifts_whose_sign_they_disagree_on": 0, "their_mean_span": "0.14 eV, or 4% of the shifts' mean size"}, "clean_face's_top_atoms'_binding_energies_in_r²SCAN_eV": ["Si bonded to 2 Si and 4 Ti, 0.1 Å deep: 99.04", "Ti bonded to 8 Si, 0.1 Å deep: 453.74", "Ti bonded to 10 Si, 2.2 Å deep: 453.35", "Ti bonded to 10 Si, 2.1 Å deep: 453.68", "Si bonded to 2 Si and 5 Ti, 2.2 Å deep: 99.11"], "structure": {"about": "In Å, with z along the outward normal. The atoms with lines are numbered, and the rest of the species and the slab's nearest atoms follow.", "cell_ang": [[12.547, 0.0, 0.0], [-1.763, 12.492, 0.0], [0.0, 0.0, 19.0]], "atoms": ["S1 0.00 0.00 0.00", "F2 -2.75 2.45 0.01", "F3 4.90 4.46 0.52", "Ti4 4.15 -0.33 -1.26", "Si5 -1.54 0.40 -1.57", "Ti6 -4.03 1.23 -1.46", "Ti7 0.54 2.88 -1.32", "Ti8 -0.43 -1.95 -1.49", "F 0.58 2.97 0.47", "F 4.25 -0.38 0.53", "Si -2.30 3.41 -1.38", "Ti 4.93 4.39 -1.27", "Si 1.58 0.33 -1.53", "Si -0.87 -0.62 -3.63", "Si -3.18 -1.41 -1.44", "Ti -1.78 2.01 -3.50", "Si 0.05 -3.23 -3.63", "Si -4.51 2.56 -3.61", "Si -3.55 -0.11 -3.60", "Si 0.37 -4.44 -1.51", "Si 3.34 2.16 -1.53", "Si -0.01 4.11 -3.60", "Si -0.42 5.35 -1.50", "Si 0.89 1.50 -3.57", "Si 4.53 -1.65 -3.57", "Si -2.18 -4.04 -1.50", "Si 3.60 0.94 -3.62", "Si -4.84 3.84 -1.55", "Si -6.67 1.92 -1.52", "Si -5.68 -0.95 -1.55", "Si 2.19 5.09 -1.55", "Si 4.95 -3.00 -1.47", "Si 2.36 -2.50 -1.53", "Ti 1.80 -1.12 -3.59"]}, "run_times": ["the ground state of a slab in VASP, in PBEsol and then RPBE and then r²SCAN (101 atoms): 2,267 s on 16 vCPUs (AMD EPYC).", "a core hole of a slab in VASP, in PBEsol and then RPBE and then r²SCAN, 8 runs (101 atoms): 2,031 to 4,583 s each on 16 vCPUs (AMD EPYC, Intel Xeon)."]}